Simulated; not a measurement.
{"formula": "Cs2Na2ZnAs2", "space_group": "R-3m", "property": "refractive index and optical absorption", "method": {"name": "r²SCAN+rVV10 by independent particles, moved to HSE06's gap, without excitons, local fields, phonons or spin–orbit coupling", "program": "dft", "known_error": "In our tests on 54 crystals with direct gaps over 1.2 eV, it missed the refractive index measured below the gap by 3% on average, while Abbe numbers were about a quarter too high, and absorption near the edge was often only half the measured."}, "notes": ["The onsets share the error of HSE06's gap. In our tests on 150 semiconductors to which it gave 1 to 4 eV, HSE06 missed the measured gap by 0.3 eV on average, and was up to about 1 eV too narrow in ionic ones."], "caution": "Some of these results are doubtful; see the notes after them.", "values": {"refractive_index_at_long_wavelengths": 2.41, "electronic_permittivity": 5.79, "refractive_index_at_589_nm": 3.02, "refractive_index_at_589_nm_by_polarisation": {"across c": 2.78, "along c": 3.46}, "birefringence_at_long_wavelengths": 0.448, "birefringence_at_589_nm": 0.68, "abbe_number": null, "onset_of_direct_absorption_at_1_per_μm_eV": 2.02, "onset_above_band_gap_eV": 0.7, "onset_of_direct_absorption_at_10_per_μm_eV": 2.44, "direct_absorption_at_589_nm_per_μm": 3.2, "efficiency_of_an_ideal_solar_cell_0.5_μm_thick_by_direct_absorption_percent": 16.3}, "structure": {"cell": {"a": 5.36, "c": 30.219}, "sites": [["Cs", "6c", 0, 0, 0.2054], ["Na", "6c", 0, 0, 0.3802], ["Zn", "3a", 0, 0, 0], ["As", "6c", 0, 0, 0.0751]], "relaxed_in": "r²SCAN+rVV10", "starting_structure": "a calculated one from the Open Quantum Materials Database"}, "ground_state": {"method": "r²SCAN+rVV10", "program": "dft", "energy_above_hull_meV_per_atom": 72, "magnetic_order": "none"}, "notes_on_the_results": {"notes": ["Every transition is moved up by 0.30 eV, which makes the least direct gap 1.33 eV, as in HSE06. That is also its band gap, to within 0.02 eV.", "The transition across r²SCAN+rVV10's least direct gap, at Γ, is forbidden or nearly so: its Kane energy 2|p|²/m is under 0.01 eV. The first transition at that point whose mean Kane energy is 1 eV or more lies 0.72 eV higher.", "Direct absorption that is under 1 per μm, but can still matter in a thick piece, begins at the least direct gap of 1.33 eV.", "Some polarisation reaches 1 per μm at 1.98 eV, and at 2.09 eV all of them do, a spread of 0.11 eV. By axis, it is first reached at 1.98 eV across c and 2.09 eV along c.", "Up to 8 eV, the mean ε₂, smoothed by 0.1 eV, has peaks of 6.8 at 2.8 eV, 8.7 at 4.0 eV and 9.1 at 4.7 eV.", "Light of 589 nm lies above the direct gap, so the index there is the real part of a complex one, which we haven't tested and which can change fast with the wavelength. The mean index rises by 0.3672 from 656 to 486 nm, for an Abbe number of 5.5, which doesn't count, since the crystal absorbs at or near those wavelengths.", "Sunlight (AM1.5G) offers 35.4 mA/cm² above the band gap of 1.32 eV, of which a film 500 nm thick on a mirror, with no reflection at its front, absorbs 17.6. With only the radiative loss of a perfect absorber with that gap, a film's efficiency would be 16.3%.", "Spin–orbit coupling, which is left out, narrows the band gap by 0.07 eV, and may move the onsets by as much.", "The remaining notes are on the crystal's structure and ground state.", "At its size, the gap in r²SCAN+rVV10 is typically 20 to 40% too narrow, by our tests, and can be under half the real one."]}, "run_times": {"this_property": ["HSE06 single point with band energies (7 atoms, 64 k-points, bands at 4 k-points): 16 s on 16 vCPUs (AMD EPYC).", "r²SCAN+rVV10 single point with independent-particle optics (7 atoms, 81 k-points, 82 bands, k·p interpolation between the k-points): 26 s on 4 vCPUs (Intel Xeon).", "r²SCAN+rVV10 single point with independent-particle optics (7 atoms, 81 k-points, 1 k-point for the optics, 13 empty bands): 15 s on 4 vCPUs (Intel Xeon).", "Together these used 7.0 vCPU-minutes."]}}